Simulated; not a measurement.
{"formula": "MgFe4Rh5", "space_group": "P4/mmm", "property": "optical response and colour of a metal", "method": {"name": "r²SCAN", "program": "dft", "known_error": "In our tests on 21 metals, its reflectance near 633 nm missed the measured one by 4 percentage points in the median, but by 19 to 28 in copper, TiN and AuAl₂, and in an earlier test by 38 in VN."}, "notes": ["The spectrum is that of independent particles, without local fields or spin–orbit coupling. The free electrons' damping isn't calculated, but taken as 0.1 eV. The transitions between bands are smeared by 0.1 eV, and their lifetimes, which would smooth peaks and dips, are left out.", "A reflectance is a flat surface's at normal incidence, and the colour is that of its mirror reflection in daylight. They and ε are means over polarisations. The film is free-standing and has that mean ε, and the sunlight is AM1.5G. The sphere is far smaller than the wavelength, and a value for a range is a mean over photon energy.", "These are the figures of the magnetic order that is given, and can change much with that order. The plasma energy and colour can be far off if the moments are false.", "The lowest plasmon is taken as the first energy at which ε₁ rises through zero with an ε₂ under 2, or under 5 if that zero is sharp.", "The remaining notes are on the crystal's structure and ground state.", "r²SCAN puts the magnetic metals Cr, Fe and Co too low in energy beside many of their compounds, so one that has been made can seem unstable, most of all where that element is among its competing phases.", "r²SCAN can give a metal moments that are too large, or that the real one lacks, and can choose the wrong order."], "caution": "The crystal's structure or ground state is in some doubt; see the notes after the results.", "structure": {"cell": {"a": 3.007, "c": 15.155}, "sites": [["Mg", "1a", 0, 0, 0], ["Fe", "2g", 0, 0, 0.202], ["Fe", "2g", 0, 0, 0.4011], ["Rh", "1d", 0.5, 0.5, 0.5], ["Rh", "2h", 0.5, 0.5, 0.1107], ["Rh", "2h", 0.5, 0.5, 0.3038]], "relaxed_in": "r²SCAN", "starting_structure": "a calculated one from the Alexandria database"}, "values": {"unscreened_plasma_energy_of_free_electrons_eV": 4.68, "least_unscreened_plasma_energy_over_polarisations_eV": 3.52, "polarisation_of_plasmon_and_onset": "across c", "lowest_plasmon_eV": null, "interband_onset_eV": null, "reflectance_percent": {"450 nm": 60, "550 nm": 59, "633 nm": 58, "650 nm": 58}, "permittivity_at_633_nm": {"ε1": 5.0, "ε2": 30}, "interband_ε2": {"0.5 eV": 34, "0.75 eV": 21, "1 eV": 20, "1.25 eV": 25, "1.5 eV": 29, "2 eV": 29, "3 eV": 21, "5 eV": 6.2}, "colour_CIELAB": {"L*": 81, "a*": 0, "b*": -1, "C*": 1}, "sunlight_absorbed_by_an_opaque_piece_percent": 41, "daylight_through_a_10_nm_film_percent": 14, "width_of_hyperbolic_range_eV": 0.0, "absorption_of_a_small_sphere_in_water_um2_per_um3": {"400 to 700 nm": 9.8, "700 to 1350 nm": 4.0}, "mean_interband_ε2_from_800_to_2500_nm": 24}, "ground_state": {"method": "r²SCAN", "program": "dft", "energy_above_hull_meV_per_atom": 5, "magnetic_order": "ferromagnetic"}, "notes_on_the_results": {"notes": ["The free electrons' plasma energy is 4.68 eV (5.2 across c and 3.5 along c). The plasmon is given for light polarised across c, where the crystal conducts best. That polarisation's ε₁ first rises through zero at 0.93 eV, but with an ε₂ of 19 that is too damped to count as a plasmon. That polarisation has no plasmon up to 24 eV.", "Up to 8 eV, the mean ε₂ of the transitions between bands has a local peak of 33 at 1.7 eV. For light polarised across c, the ε₂ of the transitions between bands is already over 1 at 0.3 eV, the lowest energy that is looked at, so no onset is given.", "At 633 nm, depending on the polarisation, it reflects 56% across c and 61% along c, a contrast of 5 points.", "The absorption of a small sphere of it in water has no strong, clear peak between 0.5 and 5 eV, but rises to 81 μm² per μm³ by 5 eV. The sphere's plasmon needs ε₁ near −3.5 and a small ε₂.", "From 2.05 eV to 2.39 eV, ε₁ is negative for one polarisation and positive for another, and that is the widest of several such stretches. But to count as hyperbolic it has to be larger in size than ε₂ in both, and no such range is 0.05 eV wide. Within that stretch it comes nearest at 2.28 eV, where ε is 3.4 + 31i across c and −2.8 + 26i along c.", "The remaining notes are on the crystal's structure and ground state.", "The ground state leaves out spin–orbit coupling, which is strong on Rh, and can change or remove the moments, and with them the order and any gap."]}, "run_times": {"this_property": ["r²SCAN single point with independent-particle optics (10 atoms, 676 k-points, 338-point k-mesh for the optics, 178 bands, k·p interpolation between the k-points, spin-polarised): 94 s on 16 vCPUs (AMD EPYC)."]}}